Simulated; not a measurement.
{"formula": "AgAl5S8", "space_group": "F-43m", "property": "surface energy and band edges", "of": {"face": "(1 0 0)", "terminations": ["Ag, with 2 S at 1.18 Å beneath it as cut", "2 S, with Al2S2 at 0.18 Å beneath it as cut"]}, "method": {"name": "r²SCAN on a slab", "program": "dft"}, "notes": ["The cut breaks 7.8 Al–S (2.52 Å) and 3.9 Ag–S (2.40 Å) bonds per nm², for the two new faces together.", "The slab's two sides differ, so its energy and stress are their means, and any pair of numbers is in the order of the terminations.", "The slab is bare and stoichiometric. A learned potential (PET-OMat) chose its cut.", "The remaining notes are on the crystal's structure and ground state.", "r²SCAN puts Cu's and Ag's filled d levels too high, so such a compound's gap is typically 0.6 to 1.1 eV too narrow, and can close."], "caution": "Some of these results are doubtful; see the notes after them.", "structure": {"cell": {"a": 10.12}, "sites": [["Ag", "4a", 0, 0, 0], ["Al", "4c", 0.25, 0.25, 0.25], ["Al", "16e", 0.6318, 0.6318, 0.6318], ["S", "16e", 0.3832, 0.3832, 0.3832], ["S", "16e", 0.8632, 0.8632, 0.8632]], "relaxed_in": "r²SCAN", "starting_structure": "a calculated one from the Materials Project", "slab": {"atoms": 56, "thickness_A": 20.2, "surface_cell": {"a": 7.16, "b": 7.16, "gamma": 90.0}}}, "values": {"mean_surface_energy_J_per_m2": null, "ionisation_energy_eV": null, "electron_affinity_eV": null}, "ground_state": {"method": "r²SCAN", "program": "dft", "energy_above_hull_meV_per_atom": 27, "magnetic_order": "none"}, "notes_on_the_results": {"notes": ["As cut, the slab has an electric field inside, from a polar cut or from charge that passes between its sides, and it wasn't relaxed. Another termination of this face needn't have one. Such a field tilts a slab's levels, and makes its energy depend on its thickness. So its figures are unreliable, and none is given as a value."], "on_the_method": {"known_error": "None applies, since it gives no value."}}, "run_times": {"this_property": ["The learned potential PET-OMat, first guess at the structure, which DFT may not use (14 atoms): 9 s on 4 vCPUs (Intel Xeon).", "The learned potential PET-OMat, screening and relaxations of candidate slabs, 3 runs (at most 128 atoms): from 87 s (1 face) to 7.5 min (8 faces) on 16 vCPUs, summing to 13 min.", "r²SCAN single point, 12 runs: from 14 s (70 atoms, 6 k-points, cell with vacuum) to 4.6 min (84 atoms, 64 k-points, cell with vacuum) on 16 vCPUs, summing to 15 min.", "r²SCAN single point, 7 runs: from 16 s (14 atoms, 45 k-points) to 4.5 min (14 atoms, 880 k-points) on 4 vCPUs (Intel Xeon), summing to 9.7 min.", "r²SCAN single point, 4 runs: from 7 s (14 atoms, 42 k-points) to 40 s (56 atoms, 9 k-points, cell with vacuum) on 4 vCPUs, summing to 94 s.", "r²SCAN single point (84 atoms, 6 k-points, cell with vacuum): 33 s on 16 vCPUs (AMD EPYC).", "r²SCAN relaxation in a fixed cell, 2 runs (cell with vacuum): 40 s (56 atoms, 9 k-points, 7 steps) and 47 s (84 atoms, 6 k-points, 5 steps) on 16 vCPUs (AMD EPYC).", "r²SCAN relaxation in a fixed cell, 4 runs (cell with vacuum): from 22 s (42 atoms, 6 k-points, 6 steps) to 2.9 min (112 atoms, 6 k-points, 8 steps) on 16 vCPUs, summing to 5.3 min.", "r²SCAN single point with band energies, 3 runs (cell with vacuum): from 55 s (70 atoms, 6 k-points, bands at 14 k-points) to 3.1 min (84 atoms, 9 k-points, bands at 15 k-points) on 16 vCPUs, summing to 5.7 min.", "r²SCAN single point with band energies, 2 runs (14 atoms, bands at 1 k-point): 8 s (3×3×3 k-mesh) and 11 s (4×4×4 k-mesh) on 4 vCPUs (Intel Xeon).", "HSE06 single point with band energies (14 atoms, 4×4×4 k-mesh, bands at 1 k-point): 27 s on 16 vCPUs (AMD EPYC).", "HSE06 single point, 3 runs (cell with vacuum): from 40 s (56 atoms, 2 k-points) to 78 s (84 atoms, 2 k-points) on 16 vCPUs, summing to 2.6 min.", "Together these used 12 vCPU-hours.", "These runs were for 5 cuts of its faces together."]}}